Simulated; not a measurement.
{"formula": "Zr2Zn7", "space_group": "R-3m", "property": "Bader charges", "method": {"name": "r²SCAN, with Bader's analysis of the density", "program": "our DFT code", "known_error": "In our tests on over 100 crystals, our DFT code's and VASP's mean charges of an element differed by 0.01 e in the median, and by about 0.3 e at most, in perchlorates, where our DFT code's match a calculation with all the electrons."}, "notes": ["Sites are numbered by element in the order of the structure's list, and are given only where an element's atoms differ by 0.05 e or more.", "A Bader charge is not an oxidation state: in a salt it's usually smaller, and in an alloy it also counts how the atoms share the space.", "Our own script averages the atoms' charges, and gives any maximum of the density on a bond between two like atoms of a non-metal or metalloid to those atoms.", "Electrons between the atoms, as in an electride, count as an atom's unless the density has a maximum there.", "The remaining notes are on the crystal's structure and ground state.", "r²SCAN can give a metal moments that are too large, or that the real one lacks, and can choose the wrong order."], "caution": "The crystal's structure or ground state is in some doubt; see the notes after the results.", "values": {"mean_charges_e": {"Zr": 1.32, "Zn": -0.38}, "charges_of_unlike_sites_e": {"Zr1": 1.24, "Zr2": 1.4, "Zn1": -0.48, "Zn2": -0.3, "Zn3": -0.3, "Zn4": -0.31, "Zn5": -0.44}, "mean_basin_volumes_Å3": {"Zr": 16.8, "Zn": 15.4}}, "structure": {"cell": {"a": 5.171, "c": 36.687}, "sites": [["Zr", "6c", 0, 0, 0.3498], ["Zr", "6c", 0, 0, 0.4479], ["Zn", "3a", 0, 0, 0], ["Zn", "6c", 0, 0, 0.1106], ["Zn", "6c", 0, 0, 0.2216], ["Zn", "9d", 0.5, 0, 0.5], ["Zn", "18h", 0.1637, 0.8363, 0.7222]], "relaxed_in": "r²SCAN", "starting_structure": "a calculated one from the Alexandria database"}, "ground_state": {"method": "r²SCAN", "program": "our DFT code", "energy_above_hull_meV_per_atom": 35, "magnetic_order": "antiferromagnetic", "kind_of_order_is_decided_in_this_method": false}, "notes_on_the_results": {"notes": ["The remaining notes are on the crystal's structure and ground state.", "The magnetic order is undecided, since the lowest states are too close to rank with confidence."]}, "run_times": {"this_property": ["Our DFT code, r²SCAN single point with Bader charges (36 atoms, 196 k-points, spin-polarised): 1.7 min on 16 vCPUs (AMD EPYC)."]}}